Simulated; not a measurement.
{"material": "amorphous SiO₂/largely crystalline HfO₂ with an oxide layer of 75% Ti and 25% Eu", "family": "dipole layers between amorphous silica and largely crystalline hafnia", "design": {"dopant": "Eu", "codopant": "Ti", "share": 75}, "added_cations_1e14_per_cm2": {"Eu": 1.81, "Ti": 5.44}, "method": "Learned potentials made this structure. NEP89 quenched the two films, and PET-MAD relaxed them, and then, with every mass set to 25 u, melted the middle of the stack at 5000 K, held it at 3200 K for 4.5 ps, cooled it to 1400 K in 9 ps and then to 100 K, and relaxed it. r²SCAN in VASP at 420 eV (PAW, Γ point, dipole correction) then relaxed it for up to 12 steps, towards 0.12 eV/Å. Atoms tagged 0 stayed where the potentials put them, and those tagged 2 moved as one body. A threshold shift is the vacuum step of a blank, which is the same stack with a layer of HfO₂, less this stack's. The learned potential is poor for open 4f shells, so it melted Y in place of Eu, and only the DFT relaxation tells the two apart. There Eu is trivalent, with its 4f electrons held in the core, so their levels are left out of the gap. Our DFT code has no PAW file of Eu, Gd or Yb with 4f in the core, so VASP calculated these cells. The undoped ones are our DFT code's.", "check_against_measurements": "This method missed its check: for six elements, differences between mean shifts were 0.32 V off, where 0.25 was allowed and predicting no change gives 0.44. That supports a large change's direction, and not its size. The other quantities are unchecked. No measured shift was compared for Eu. Measured with Ti alone, in other stacks: about +0.25 V for 1 nm of its oxide (Maeng et al., Applied Physics Letters 96, 082905, 2010).", "limits": "There is no silicon channel, gate metal or fixed charge, and the layer was put at the interface by hand. The potentials have no explicit long-range electrostatics. PET-MAD's energies favour large dipoles more than r²SCAN's do, so it probably exaggerates differences between layers. The slab's free faces can set its gap. The melt's height is fixed by an assumed volume for each oxide, which the added thickness mostly repeats.", "note": "This is one small glass. Its step scatters from glass to glass by 0.6 to 1.2 V, depending on the layer, so only the mean of many is a prediction. A state's shares are of its weight inside VASP's PAW spheres, and another division would give other shares.", "zero_of_the_shifts": "The blank only adds HfO₂ to HfO₂, which should shift nothing, yet its vacuum step lies 0.26 ± 0.05 V from that of the stack with no layer, for an unknown cause. So the zero of these shifts is unsure by about that much, and those from the blank were mostly more negative than the measured ones. This layer's mean shift is negative from the blank and positive from the stack with no layer, so the calculation doesn't show which way it moves a threshold.", "threshold_shift_of_all_cells_V": {"mean": -0.197, "standard_error": 0.057, "cells": 125, "mean_from_the_stack_with_no_layer": 0.061}, "r2SCAN": {"vacuum_step_hafnia_less_silica_eV": -1.345, "slab_gap_eV": 3.254, "highest_filled_state_shares": {"Si": 0.0, "O": 0.9, "Hf": 0.05, "Ti": 0.02, "Eu": 0.03}, "lowest_empty_state_shares": {"Si": 0.0, "O": 0.09, "Hf": 0.04, "Ti": 0.86, "Eu": 0.02}, "threshold_shift_V": -0.747, "largest_force_left_eV_per_angstrom": 0.111, "dopants": {"Eu": {"effective_coordination_number": 6.4, "oxygen_bond_angstrom": 2.355, "share_of_its_oxygens_on_Si": 0.0, "share_of_its_oxygens_on_Hf": 0.83}, "Ti": {"effective_coordination_number": 4.5, "oxygen_bond_angstrom": 1.88, "share_of_its_oxygens_on_Si": 0.05, "share_of_its_oxygens_on_Hf": 0.71}}, "Si_O_Si_bridges": 48, "oxygens_on_one_Si": 1, "O_O_bonds": 0}, "structure_from_the_learned_potentials": {"cell_angstrom": [10.5, 10.5, 29.0], "elements": "Si O Si Si Si O O O O Si O O Si O O O O O Si O O Si O O Si Si O Si O Si O O O O Si O O Si O Si O O O Si Si O Si Si Si O Si O O O Si O O O O O O O O Si O O O O O Si O O O Hf Hf Hf Hf Hf Hf O Hf O Hf O O O O O Hf Hf O O O O Hf O O O Hf O O O O O Hf O O O O Hf Hf Hf Hf O O O O O O O O Hf O Hf O O O Hf O O O O Hf O O O O Hf O Hf O O Hf O O Ti Eu O O O O O Ti Ti Ti O Ti O O Ti O Eu O O O O O", "tags": "11110110001110111110001100100110001001000111100100111100011001000011011112122121111121212221122221111212121121221211221111211221112211222222122211111111111111111111111", "positions_angstrom": [[9.682, 8.395, 11.752], [9.117, 9.939, 11.614], [6.78, 7.72, 11.871], [2.281, 7.267, 9.462], [8.864, 7.868, 6.348], [10.29, 1.918, 11.768], [2.207, 6.839, 12.61], [5.533, 2.681, 6.685], [7.373, 4.471, 6.045], [2.384, 2.802, 8.901], [3.278, 9.417, 12.793], [9.306, 3.926, 10.349], [5.41, 4.903, 11.857], [10.433, 10.126, 8.576], [4.545, 10.034, 10.486], [8.77, 1.243, 9.762], [9.543, 7.893, 10.18], [3.314, 1.738, 9.699], [8.184, 7.437, 9.412], [9.747, 3.645, 5.397], [7.304, 3.575, 8.49], [9.928, 2.061, 5.777], [6.439, 6.161, 12.201], [10.164, 6.583, 12.293], [4.35, 5.27, 8.805], [6.373, 3.944, 7.196], [2.469, 8.437, 10.552], [0.784, 9.171, 7.564], [3.167, 4.187, 8.686], [1.096, 5.917, 11.824], [0.9, 4.322, 12.044], [6.188, 0.344, 5.667], [8.029, 0.079, 7.512], [1.421, 7.861, 8.25], [0.149, 3.298, 11.016], [2.064, 2.247, 7.438], [4.922, 0.519, 8.019], [6.231, 1.912, 11.792], [10.311, 8.581, 6.427], [8.949, 4.845, 6.178], [3.718, 6.763, 8.885], [0.151, 6.842, 18.163], [8.259, 7.889, 12.608], [8.541, 4.482, 9.05], [4.67, 0.866, 9.571], [1.906, 10.106, 6.881], [2.13, 1.106, 6.304], [9.022, 0.987, 11.348], [5.07, 1.144, 6.519], [5.334, 5.141, 7.537], [4.686, 9.916, 12.1], [5.733, 8.745, 12.51], [5.89, 1.719, 10.212], [7.906, 5.863, 9.564], [7.746, 10.481, 5.906], [3.649, 1.097, 5.721], [9.071, 6.394, 5.673], [5.037, 5.027, 10.277], [6.139, 3.478, 12.134], [9.815, 1.931, 7.406], [0.899, 1.515, 5.306], [3.437, 8.994, 17.941], [9.45, 4.824, 7.735], [9.256, 0.728, 8.345], [8.181, 7.773, 7.833], [7.981, 8.925, 5.467], [1.442, 6.088, 10.231], [7.749, 1.54, 12.158], [8.751, 1.072, 5.189], [2.162, 8.423, 12.145], [6.956, 8.066, 10.293], [1.064, 2.994, 9.743], [8.843, 9.19, 19.414], [7.023, 9.222, 23.382], [8.86, 6.233, 13.996], [8.773, 6.638, 22.283], [5.27, 1.386, 22.28], [1.865, 2.414, 18.478], [5.271, 6.635, 22.284], [3.502, 1.062, 18.222], [7.159, 5.444, 19.575], [8.713, 1.172, 20.098], [6.896, 0.056, 16.176], [5.324, 9.098, 19.919], [1.77, 0.017, 23.751], [1.957, 7.841, 16.273], [0.026, 5.229, 21.804], [1.766, 6.372, 20.243], [0.022, 9.224, 23.382], [1.771, 6.636, 22.287], [0.018, 10.478, 21.798], [0.448, 9.433, 17.724], [8.634, 4.316, 13.98], [3.52, 10.474, 21.796], [0.022, 3.972, 23.384], [7.023, 2.499, 21.992], [1.769, 2.823, 23.808], [3.609, 2.296, 14.227], [10.481, 10.346, 19.605], [2.914, 6.375, 18.013], [8.97, 4.131, 19.581], [8.773, 8.073, 23.81], [1.034, 4.252, 18.468], [5.271, 0.014, 23.753], [6.992, 10.081, 19.539], [0.023, 7.755, 21.992], [6.922, 9.149, 17.652], [2.225, 10.335, 15.506], [8.77, 0.015, 23.757], [3.674, 10.132, 19.707], [8.773, 1.387, 22.282], [3.522, 9.222, 23.381], [8.523, 2.549, 18.513], [1.771, 8.076, 23.811], [5.294, 6.145, 20.083], [8.915, 10.003, 16.066], [7.024, 10.472, 21.797], [3.521, 7.748, 21.995], [1.658, 1.26, 20.131], [1.784, 2.068, 16.52], [10.103, 6.503, 15.411], [5.13, 2.369, 18.381], [0.021, 2.506, 21.99], [0.377, 0.484, 16.172], [3.598, 3.547, 19.112], [7.022, 7.749, 21.993], [8.768, 5.264, 23.754], [3.484, 5.459, 19.63], [6.922, 1.171, 17.939], [8.754, 6.553, 20.179], [5.272, 2.822, 23.807], [3.518, 5.222, 21.801], [10.464, 5.512, 19.685], [5.296, 1.158, 20.093], [7.019, 5.223, 21.799], [3.521, 2.499, 21.993], [5.27, 5.264, 23.756], [3.52, 3.971, 23.384], [8.773, 2.823, 23.81], [1.769, 1.388, 22.279], [5.707, 4.997, 15.432], [5.272, 8.074, 23.807], [7.022, 3.97, 23.382], [1.771, 5.266, 23.763], [8.868, 3.282, 16.72], [1.774, 8.021, 18.258], [8.899, 8.103, 17.272], [10.394, 1.419, 18.137], [1.775, 9.128, 19.831], [4.241, 4.887, 12.95], [0.636, 8.897, 12.38], [6.636, 3.613, 18.873], [4.214, 4.07, 14.648], [6.142, 6.541, 16.154], [8.678, 2.764, 14.983], [7.135, 6.334, 17.788], [3.489, 1.393, 15.709], [4.598, 2.737, 16.499], [10.091, 1.658, 14.801], [3.47, 8.892, 16.118], [7.546, 7.219, 15.229], [1.315, 5.67, 16.455], [4.843, 10.447, 15.816], [7.237, 1.683, 15.092], [5.258, 0.855, 12.595], [4.763, 7.672, 15.761], [2.784, 4.765, 15.273]]}, "structure_after_r2SCAN": {"cell_angstrom": [10.5, 10.5, 29.0], "elements": "Si O Si Si Si O O O O Si O O Si O O O O O Si O O Si O O Si Si O Si O Si O O O O Si O O Si O Si O O O Si Si O Si Si Si O Si O O O Si O O O O O O O O Si O O O O O Si O O O Hf Hf Hf Hf Hf Hf O Hf O Hf O O O O O Hf Hf O O O O Hf O O O Hf O O O O O Hf O O O O Hf Hf Hf Hf O O O O O O O O Hf O Hf O O O Hf O O O O Hf O O O O Hf O Hf O O Hf O O Ti Eu O O O O O Ti Ti Ti O Ti O O Ti O Eu O O O O O", "tags": "11110110001110111110001100100110001001000111100100111100011001000011011112122121111121212221122221111212121121221211221111211221112211222222122211111111111111111111111", "positions_angstrom": [[9.609, 8.458, 11.731], [9.029, 10.004, 11.697], [6.664, 7.753, 11.802], [2.282, 7.272, 9.46], [8.864, 7.868, 6.348], [10.283, 1.945, 11.766], [2.1, 6.913, 12.634], [5.533, 2.681, 6.685], [7.373, 4.471, 6.045], [2.384, 2.802, 8.901], [3.191, 9.494, 12.788], [9.296, 3.919, 10.335], [5.339, 4.924, 11.826], [10.433, 10.126, 8.576], [4.511, 10.063, 10.479], [8.762, 1.234, 9.765], [9.461, 7.988, 10.158], [3.303, 1.739, 9.695], [8.131, 7.455, 9.4], [9.747, 3.645, 5.397], [7.304, 3.575, 8.49], [9.928, 2.061, 5.777], [6.362, 6.193, 12.186], [10.058, 6.669, 12.275], [4.35, 5.27, 8.805], [6.373, 3.944, 7.196], [2.51, 8.437, 10.55], [0.784, 9.171, 7.564], [3.167, 4.187, 8.686], [1.003, 5.986, 11.833], [0.819, 4.393, 12.056], [6.188, 0.344, 5.667], [8.029, 0.079, 7.512], [1.421, 7.861, 8.25], [0.143, 3.327, 11.02], [2.064, 2.247, 7.438], [4.922, 0.519, 8.019], [6.184, 1.952, 11.804], [10.311, 8.581, 6.427], [8.949, 4.845, 6.178], [3.718, 6.763, 8.885], [-0.225, 7.011, 17.993], [8.138, 7.956, 12.522], [8.535, 4.492, 9.048], [4.662, 0.884, 9.563], [1.906, 10.106, 6.881], [2.13, 1.106, 6.304], [8.994, 1.042, 11.364], [5.07, 1.144, 6.519], [5.334, 5.141, 7.537], [4.608, 9.957, 12.091], [5.614, 8.746, 12.472], [5.867, 1.748, 10.22], [7.916, 5.877, 9.582], [7.746, 10.481, 5.906], [3.649, 1.097, 5.721], [9.071, 6.394, 5.673], [5.085, 5.018, 10.233], [6.028, 3.502, 12.178], [9.815, 1.931, 7.406], [0.899, 1.515, 5.306], [3.026, 9.168, 17.753], [9.45, 4.824, 7.735], [9.256, 0.728, 8.345], [8.181, 7.773, 7.833], [7.981, 8.925, 5.467], [1.399, 6.137, 10.247], [7.722, 1.651, 12.149], [8.751, 1.072, 5.189], [2.107, 8.476, 12.118], [6.848, 8.065, 10.223], [1.08, 3.02, 9.766], [8.427, 9.417, 19.245], [6.603, 9.438, 23.153], [8.559, 6.321, 13.862], [8.353, 6.854, 22.054], [4.85, 1.602, 22.052], [1.467, 2.584, 18.269], [4.851, 6.852, 22.055], [3.096, 1.242, 18.0], [6.742, 5.622, 19.37], [8.296, 1.399, 19.884], [6.496, 0.234, 15.991], [4.906, 9.328, 19.724], [1.35, 0.233, 23.522], [1.555, 7.982, 16.081], [-0.394, 5.446, 21.575], [1.36, 6.576, 20.026], [-0.398, 9.441, 23.154], [1.351, 6.852, 22.058], [-0.402, 10.695, 21.57], [0.047, 9.607, 17.536], [8.38, 4.415, 13.77], [3.1, 10.69, 21.568], [-0.398, 4.189, 23.156], [6.603, 2.716, 21.764], [1.349, 3.039, 23.579], [3.24, 2.381, 13.984], [10.069, 10.534, 19.403], [2.544, 6.539, 17.823], [8.542, 4.341, 19.333], [8.353, 8.29, 23.581], [0.65, 4.413, 18.344], [4.851, 0.231, 23.524], [6.577, 10.296, 19.332], [-0.397, 7.971, 21.764], [6.489, 9.359, 17.472], [1.806, 10.49, 15.352], [8.35, 0.232, 23.528], [3.253, 10.332, 19.496], [8.353, 1.603, 22.053], [3.102, 9.439, 23.152], [8.096, 2.741, 18.301], [1.351, 8.292, 23.582], [4.874, 6.316, 19.866], [8.494, 10.189, 15.884], [6.604, 10.689, 21.568], [3.101, 7.965, 21.766], [1.25, 1.456, 19.919], [1.371, 2.261, 16.317], [9.713, 6.646, 15.32], [4.725, 2.552, 18.16], [-0.399, 2.723, 21.761], [-0.032, 0.652, 16.016], [3.203, 3.732, 18.855], [6.602, 7.965, 21.765], [8.348, 5.481, 23.525], [3.071, 5.622, 19.436], [6.517, 1.37, 17.731], [8.334, 6.742, 19.958], [4.852, 3.039, 23.578], [3.098, 5.438, 21.572], [10.047, 5.698, 19.49], [4.872, 1.377, 19.874], [6.599, 5.439, 21.57], [3.101, 2.716, 21.764], [4.85, 5.48, 23.528], [3.1, 4.187, 23.155], [8.353, 3.04, 23.581], [1.349, 1.604, 22.05], [5.401, 5.075, 15.281], [4.852, 8.29, 23.578], [6.602, 4.187, 23.153], [1.351, 5.482, 23.535], [8.527, 3.427, 16.519], [1.369, 8.186, 18.077], [8.492, 8.226, 17.075], [9.99, 1.583, 17.938], [1.361, 9.328, 19.639], [4.067, 4.949, 12.784], [0.585, 8.966, 12.277], [6.215, 3.808, 18.633], [3.917, 4.126, 14.489], [5.766, 6.668, 15.94], [8.31, 2.88, 14.786], [6.727, 6.516, 17.593], [3.075, 1.511, 15.496], [4.19, 2.89, 16.263], [9.706, 1.76, 14.598], [3.076, 9.024, 15.92], [7.181, 7.318, 15.008], [0.978, 5.742, 16.282], [4.44, 10.584, 15.618], [6.809, 1.873, 14.926], [5.225, 0.872, 12.598], [4.369, 7.792, 15.564], [2.481, 4.899, 15.017]]}, "run_times": ["melt and quench of 2 cells with the learned potential PET-MAD, 64 runs (167 atoms): 2,162 to 5,588 s each on 4 vCPUs (AMD EPYC, Intel Xeon).", "r²SCAN relaxation in VASP, 128 runs (167 atoms): 905 to 18,581 s each on 16 vCPUs (AMD EPYC, Intel Xeon).", "HSE06 single point in VASP, 4 runs (167 atoms): 1,545 to 2,309 s each on 16 vCPUs (AMD EPYC)."]}